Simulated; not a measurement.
{"formula": "MgInGa2", "space_group": "Cmcm", "property": "relaxed structure and formation energy", "method": {"name": "r²SCAN", "program": "dft", "known_error": "On alloys and other crystals with few anions or none in our tests, it missed measured formation enthalpies by 0.05 eV per atom and volumes by 1.5% on average. Its competing phases and elements may have used any of our builds. Put on one zero, their energies agreed within 0.13 meV per atom in nine of ten, but about one magnetic run in fifty ended in another state."}, "notes": ["A learned potential took the relaxation's first steps, and DFT finished it. No distortion of lower symmetry was looked for, except any that an order of spins or orbitals brings, so the crystal may be unstable against one.", "The hull is built from a list of measured and predicted phases of these elements, in the same method. Most of those were relaxed by a learned potential and then loosely by DFT, which in a few left the potential's cell as it was.", "The states at the Fermi level are averaged over about 0.1 eV.", "The formation energy is relative to hcp Mg, tetragonal In and α-Ga.", "Our list of phases has no other structure of this formula, so none was compared."], "values": {"formation_energy_eV_per_atom": -0.014, "energy_above_hull_meV_per_atom": 102, "cohesive_energy_eV_per_atom": 2.46, "band_gap_eV": 0.0, "states_at_fermi_level_per_eV_per_atom": 0.36, "unenhanced_sommerfeld_coefficient_mJ_per_K2_per_mol_of_atoms": 0.86, "density_g_per_cm3": 5.5, "volume_Å3_per_atom": 21.02, "magnetic_order": "none", "dimensions_of_bonding": 3, "is_polar": false, "nearest_neighbours_Å": {"Ga–Ga": 2.63, "Mg–Ga": 2.82, "In–Ga": 2.95}, "neighbours": {"Mg": "6 Ga (2 at 2.82 and 4 at 2.92 Å) and 3 In (2 at 3.31 and 1 at 3.52 Å)", "In": "8 Ga (4 at 2.95 and 4 at 3.13 Å) and 3 Mg (2 at 3.31 and 1 at 3.52 Å)", "Ga": "2 Ga at 2.63 and 2.64 Å, 3 Mg (1 at 2.82 and 2 at 2.92 Å) and 4 In (2 at 2.95 and 2 at 3.13 Å)"}, "shortest_distances_of_other_pairs_Å": {"In–In": 3.59, "Mg–Mg": 3.94}, "lowest_mixture_of_other_formulas": [{"formula": "Mg2Ga5", "space_group": "I4/mmm", "share_of_atoms": 0.583, "formation_energy_eV_per_atom": -0.137, "structure_is_from": "the Materials Project"}, {"formula": "MgInGa", "space_group": "F-43m", "share_of_atoms": 0.25, "formation_energy_eV_per_atom": -0.144, "structure_is_from": "Alexandria"}, {"formula": "In", "share_of_atoms": 0.167}], "energy_above_that_mixture_meV_per_atom": 102}, "structure": {"cell": {"a": 4.15, "b": 12.204, "c": 6.641}, "sites": [["Mg", "4c", 0, 0.2333, 0.25], ["In", "4c", 0, 0.9445, 0.25], ["Ga", "8f", 0, 0.3958, 0.5523]], "relaxed_in": "r²SCAN", "before_relaxation": {"source": "a calculated one from the Alexandria database", "space_group": "Cmcm", "cell": {"a": 4.319, "b": 12.07, "c": 6.71}, "sites": [["Mg", "4c", 0, 0.2281, 0.25], ["In", "4c", 0, 0.9386, 0.25], ["Ga", "8f", 0, 0.3939, 0.5515]]}}, "notes_on_the_results": {"notes": ["No moments survive from a start with parallel spins."]}, "run_times": {"relaxation_and_ground_state": ["The learned potential PET-MAD, first guess at the structure, which DFT may not use (8 atoms): 14 s on 4 vCPUs (AMD EPYC).", "r²SCAN single point, 4 runs (8 atoms): from 8 s (192 k-points, light settings) to 26 s (540 k-points) on 4 vCPUs (Intel Xeon), summing to 62 s.", "r²SCAN relaxation, 2 runs (8 atoms): 7 s (216 k-points, 5 steps) and 18 s (540 k-points, 6 steps) on 16 vCPUs.", "r²SCAN single point with band energies (8 atoms, 300 k-points, bands at 220 k-points): 13 s on 16 vCPUs (Intel Xeon).", "Together these used 15 vCPU-minutes."]}}